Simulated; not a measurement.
{"formula": "MgAu6Bi", "space_group": "P4/mmm", "property": "relaxed structure and formation energy", "method": {"name": "r²SCAN", "program": "dft", "known_error": "On alloys and other crystals with few anions or none in our tests, it missed measured formation enthalpies by 0.05 eV per atom and volumes by 1.5% on average. Its competing phases and elements may have used any of our builds. Put on one zero, their energies agreed within 0.13 meV per atom in nine of ten, but about one magnetic run in fifty ended in another state."}, "notes": ["A learned potential took the relaxation's first steps, and DFT finished it. No distortion of lower symmetry was looked for, except any that an order of spins or orbitals brings, so the crystal may be unstable against one.", "The values with spin–orbit coupling rest on a further run, with no atom moved. All the others leave it out. In our tests on four compounds of Pb, formation energies lay 0.12 eV per atom below measured enthalpies on average without the coupling, and 0.03 below with it.", "The hull is built from a list of measured and predicted phases of these elements, in the same method. Most of those were relaxed by a learned potential and then loosely by DFT, which in a few left the potential's cell as it was.", "In our tests the cohesive energies of 22 transition metals missed by 0.4 eV per atom on average, and a compound carries its elements' errors in proportion.", "Without spin–orbit coupling, which lowers free atoms of Tl, Pb, Bi and Po, the cohesive energy is too high.", "The states at the Fermi level are averaged over about 0.1 eV.", "A label such as Au1 counts that element's sites, in the structure's order.", "The formation energy is relative to hcp Mg, fcc Au and rhombohedral Bi.", "Our list of phases has no other structure of this formula, so none was compared."], "caution": "Some of these results are doubtful; see the notes after them.", "values": {"formation_energy_eV_per_atom": -0.132, "energy_above_hull_meV_per_atom": 81, "cohesive_energy_eV_per_atom": 3.2, "band_gap_eV": 0.0, "states_at_fermi_level_per_eV_per_atom": 0.35, "unenhanced_sommerfeld_coefficient_mJ_per_K2_per_mol_of_atoms": 0.82, "density_g_per_cm3": 15.44, "volume_Å3_per_atom": 19.03, "magnetic_order": "none", "formation_energy_with_spin_orbit_eV_per_atom": -0.108, "band_gap_with_spin_orbit_eV": 0.0, "states_at_fermi_level_with_spin_orbit_per_eV_per_atom": 0.34, "dimensions_of_bonding": 3, "is_polar": false, "nearest_neighbours_Å": {"Au–Au": 2.88, "Mg–Au": 2.88, "Au–Bi": 2.93}, "neighbours": {"Mg": "12 Au (8 at 2.88 and 4 at 2.93 Å) [cuboctahedron]", "Au1": "8 Au at 2.88 Å and 4 Mg at 2.93 Å [cuboctahedron]", "Au2": "4 Bi at 2.93 Å and 8 Au at 3.19 Å [cuboctahedron]", "Au3": "2 Mg at 2.88 Å, 8 Au (2 at 2.88, 4 at 2.93 and 2 at 3.19 Å) and 2 Bi at 3.19 Å [cuboctahedron]", "Bi": "12 Au (4 at 2.93 and 8 at 3.19 Å) [cuboctahedron]"}, "lowest_mixture_of_other_formulas": [{"formula": "Mg2Au9", "space_group": "C2/m", "share_of_atoms": 0.625, "formation_energy_eV_per_atom": -0.304, "structure_is_by_analogy": true}, {"formula": "AuBi", "space_group": "P6_3/mmc", "share_of_atoms": 0.25, "formation_energy_eV_per_atom": -0.012, "structure_is_from": "Alexandria"}, {"formula": "MgAu10", "space_group": "C2/m", "share_of_atoms": 0.125, "formation_energy_eV_per_atom": -0.155, "structure_is_by_analogy": true}], "energy_above_that_mixture_meV_per_atom": 81}, "structure": {"cell": {"a": 4.141, "c": 8.875}, "sites": [["Mg", "1a", 0, 0, 0], ["Au", "1c", 0.5, 0.5, 0], ["Au", "1d", 0.5, 0.5, 0.5], ["Au", "4i", 0, 0.5, 0.2262], ["Bi", "1b", 0, 0, 0.5]], "relaxed_in": "r²SCAN", "before_relaxation": {"source": "a calculated one from the Alexandria database", "space_group": "P4/mmm", "cell": {"a": 4.264, "c": 8.564}, "sites": [["Mg", "1a", 0, 0, 0], ["Au", "1c", 0.5, 0.5, 0], ["Au", "1d", 0.5, 0.5, 0.5], ["Au", "4i", 0, 0.5, 0.2312], ["Bi", "1b", 0, 0, 0.5]]}}, "notes_on_the_results": {"notes": ["In a separate calculation of its elastic constants at 0 K, a strain lowered the structure's energy, so it came out mechanically unstable. These values are for it undistorted.", "No lower state came from starting with parallel spins."]}, "run_times": {"relaxation_and_ground_state": ["The learned potential PET-MAD, first guess at the structure, which DFT may not use (8 atoms): 19 s on 4 vCPUs (AMD EPYC).", "r²SCAN single point, 5 runs (8 atoms): from 6 s (64 k-points, spin-polarised) to 24 s (576 k-points) on 4 vCPUs (AMD EPYC), summing to 70 s.", "r²SCAN relaxation (8 atoms, 294 k-points, 6 steps): 23 s on 4 vCPUs (AMD EPYC).", "r²SCAN relaxation (8 atoms, 576 k-points, 5 steps): 15 s on 16 vCPUs (Intel Xeon).", "r²SCAN single point with band energies (8 atoms, 294 k-points, bands at 148 k-points): 24 s on 4 vCPUs (AMD EPYC).", "r²SCAN single point with density of states (8 atoms, 128 k-points, 1,024-point k-mesh for the density of states): 26 s on 4 vCPUs (AMD EPYC).", "r²SCAN+SOC single point with density of states (8 atoms, 128 k-points, 1,024-point k-mesh for the density of states): 30 s on 16 vCPUs (Intel Xeon).", "Together these used 23 vCPU-minutes."]}}